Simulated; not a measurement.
{"formula": "PtP2Br8", "space_group": "C2/m", "property": "relaxed structure and formation energy", "method": {"name": "r²SCAN+rVV10", "program": "dft", "known_error": "On crystals of molecules or chains in our tests, it missed measured formation enthalpies by 0.07 eV per atom and volumes by 3% on average. Its competing phases and elements may have used any of our builds. Put on one zero, their energies agreed within 0.13 meV per atom in nine of ten, but about one magnetic run in fifty ended in another state."}, "notes": ["A learned potential took the relaxation's first steps, and DFT finished it. No distortion of lower symmetry was looked for, except any that an order of spins or orbitals brings, so the crystal may be unstable against one.", "The values with spin–orbit coupling rest on a further run, with no atom moved. All the others leave it out.", "The hull is built from a list of measured and predicted phases of these elements, in the same method. Most of those were relaxed by a learned potential and then loosely by DFT, which in a few left the potential's cell as it was.", "In our tests the cohesive energies of 22 transition metals missed by 0.4 eV per atom on average, and a compound carries its elements' errors in proportion.", "The cohesive energy is relative to free atoms, and not to free molecules.", "A label such as Br1 counts that element's sites, in the structure's order.", "The formation energy is relative to fcc Pt, black P (measured enthalpies usually start from red P or else from white P, which lies higher) and solid Br₂.", "Our list of phases has no other structure of this formula, so none was compared."], "caution": "Some of these results are doubtful; see the notes after them.", "structure": {"cell": {"a": 15.095, "b": 7.431, "c": 9.615, "beta": 138.6}, "sites": [["Pt", "2a", 0, 0, 0], ["P", "4i", 0.2284, 0, 0.2655], ["Br", "4i", 0.0068, 0, 0.7541], ["Br", "4i", 0.3426, 0, 0.5948], ["Br", "8j", 0.19, 0.2688, 0.7506]], "relaxed_in": "r²SCAN+rVV10", "before_relaxation": {"source": "a guess, made by putting other elements into another crystal's structure, and relaxing or resizing it with learned potentials", "space_group": "C2/m", "cell": {"a": 13.271, "b": 9.025, "c": 8.988, "beta": 129.36}, "sites": [["Pt", "2a", 0, 0, 0], ["P", "4i", 0.2196, 0, 0.2486], ["Br", "4i", 0.0532, 0, 0.7832], ["Br", "4i", 0.2939, 0, 0.5486], ["Br", "8j", 0.1823, 0.3063, 0.7576]]}}, "values": {"formation_energy_eV_per_atom": -0.417, "energy_above_hull_meV_per_atom": 0, "cohesive_energy_eV_per_atom": 2.7, "band_gap_eV": 1.46, "gap_is_direct": false, "least_direct_gap_eV": 1.51, "density_g_per_cm3": 4.17, "volume_Å3_per_atom": 32.42, "magnetic_order": "none", "formation_energy_with_spin_orbit_eV_per_atom": -0.408, "band_gap_with_spin_orbit_eV": 1.37, "least_direct_gap_with_spin_orbit_eV": 1.4, "dimensions_of_bonding": 0, "is_polar": false, "nearest_neighbours_Å": {"P–Br": 2.19, "Pt–P": 2.28, "Pt–Br": 2.44}, "neighbours": {"Pt": "2 P at 2.28 Å and 2 Br at 2.44 Å [PtP₂Br₂ square]", "P": "3 Br at 2.19 Å and 1 Pt at 2.28 Å", "Br1": "1 Pt at 2.44 Å", "Br2": "1 P at 2.19 Å", "Br3": "1 P at 2.19 Å"}, "lowest_mixture_of_other_formulas": [{"formula": "PtPBr9", "space_group": "P-1", "share_of_atoms": 0.571, "formation_energy_eV_per_atom": -0.342, "structure_is_by_analogy": true}, {"formula": "PBr5", "space_group": "Pbcm", "share_of_atoms": 0.312, "formation_energy_eV_per_atom": -0.347, "structure_is_from": "the Materials Project"}, {"formula": "PtP2", "space_group": "Pa-3", "share_of_atoms": 0.117, "formation_energy_eV_per_atom": -0.797, "structure_is_from": "the Materials Project"}], "energy_above_that_mixture_meV_per_atom": -20}, "notes_on_the_results": {"notes": ["The crystal's relaxation moved far from the starting structure.", "The strongest bonds, judged by their lengths, form separate PtP₂Br₈ groups, and the shortest contact between those is Br–Br at 3.43 Å.", "No moments survive from a start with parallel spins.", "The band gap is indirect, from the zone-boundary point k = (1, 0, −0.5) to Γ. The least direct gap lies at Γ. Here k is in the reciprocal axes of the conventional cell.", "In our tests on crystals of molecules, so narrow a gap in r²SCAN+rVV10 was typically 25 to 40% narrower than HSE06's."]}, "run_times": {"relaxation_and_ground_state": ["The learned potential PET-MAD, first guess at the structure, which DFT may not use (11 atoms): 18 s on 4 vCPUs (Intel Xeon).", "r²SCAN+rVV10 single point, 2 runs (11 atoms): 9 s (18 k-points) and 16 s (24 k-points, spin-polarised) on 4 vCPUs (Intel Xeon).", "r²SCAN+rVV10 relaxation, 3 runs (11 atoms): from 9 s (100 k-points, 2 steps) to 15 s (3×3×3 k-mesh, 5 steps) on 16 vCPUs (Intel Xeon), summing to 39 s.", "r²SCAN+rVV10 single point with band energies (11 atoms, 3×3×3 k-mesh, bands at 68 k-points): 12 s on 16 vCPUs (Intel Xeon).", "r²SCAN+rVV10 single point with band energies, 2 runs (11 atoms, 3×3×3 k-mesh): 13 s (bands at 15 k-points) and 14 s (bands at 25 k-points) on 4 vCPUs (Intel Xeon).", "r²SCAN+rVV10+SOC single point with band energies (11 atoms, 18 k-points, bands at 13 k-points): 10 s on 16 vCPUs (Intel Xeon).", "Together these used 21 vCPU-minutes."]}}